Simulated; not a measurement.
{"formula": "Sc2O", "space_group": "I4_1/amd", "property": "band gap", "method": {"name": "HSE06, without phonons or spin–orbit coupling", "program": "dft", "known_error": "In our tests HSE06 closed several narrow gaps, of up to 0.3 eV, and an optical one of 0.75 eV. A zero can also be false where the real crystal has a lower symmetry."}, "notes": ["The calculation keeps the crystal's symmetry, so it could miss a gap that needs orbitals or charges to order, or atoms to pair."], "structure": {"origin_choice": 2, "cell": {"a": 4.369, "c": 9.75}, "sites": [["Sc", "8e", 0, 0.25, 0.1073], ["O", "4a", 0, 0.75, 0.125]], "relaxed_in": "r²SCAN", "starting_structure": "a calculated one, made by putting other elements into a structure from the Materials Project or the Crystallography Open Database and relaxing it with the learned potential PET-OMat"}, "values": {"band_gap_eV": 0.0}, "ground_state": {"method": "r²SCAN", "program": "dft", "energy_above_hull_meV_per_atom": 0, "band_gap_eV": 0.0, "magnetic_order": "none"}, "run_times": {"this_property": ["HSE06 single point with band energies (6 atoms, 147 k-points, bands at 7 k-points): 47 s on 16 vCPUs (AMD EPYC)."]}}